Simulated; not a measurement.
{"formula": "BiPO4", "space_group": "P2_1/m", "property": "surface energy and band edges", "of": {"face": "(1 0 -1)", "termination": "O, with O at 0.73 Å and P at 1.34 Å beneath it as cut"}, "method": {"name": "r²SCAN on a slab", "program": "dft"}, "notes": ["The cut breaks 4.4 Bi–O (2.18 Å) bonds per nm², besides 4.4 Bi–O (2.89 Å) contacts, for the two new faces together.", "The slab is bare and stoichiometric. A learned potential (PET-OMat) chose its cut and starting positions, from which r²SCAN relaxed it.", "The values leave out spin–orbit coupling.", "The remaining notes are on the crystal's structure and ground state.", "With spin–orbit coupling a gap in r²SCAN is usually too narrow, so it needn't be nearer the real one than the gap without."], "caution": "Some of these results are doubtful; see the notes after them.", "structure": {"cell": {"a": 4.729, "b": 7.105, "c": 4.883, "beta": 96.7}, "sites": [["Bi", "2e", 0.1627, 0.25, 0.1398], ["P", "2e", 0.6933, 0.25, 0.6259], ["O", "2e", 0.3675, 0.25, 0.605], ["O", "2e", 0.7639, 0.25, 0.324], ["O", "4f", 0.1741, 0.5801, 0.2094]], "relaxed_in": "r²SCAN", "starting_structure": "a calculated one from the Materials Project", "slab": {"atoms": 36, "thickness_A": 10.8, "surface_cell": {"a": 6.39, "b": 7.11, "gamma": 90.0}}}, "values": {"surface_energy_J_per_m2": null, "ionisation_energy_eV": null, "electron_affinity_eV": null}, "ground_state": {"method": "r²SCAN", "program": "dft", "energy_above_hull_meV_per_atom": 0, "magnetic_order": "none"}, "notes_on_the_results": {"notes": ["More than 3.5 Å below the face, neighbouring atoms move 0.5 Å against each other as the slab relaxes, so it may no longer be a piece of this crystal. So its figures are unreliable, and none is given as a value.", "The remaining notes are on the crystal's structure and ground state.", "The crystal's relaxation moved far from the starting structure.", "Without spin–orbit coupling, a wide gap in r²SCAN of an oxide of Bi is typically within about 10% of the measured edge of absorption."], "on_the_method": {"known_error": "None applies, since it gives no value."}}, "run_times": {"this_property": ["The learned potential PET-OMat, first guess at the structure, which DFT may not use (12 atoms): 12 s on 4 vCPUs (AMD EPYC).", "The learned potential PET-OMat, screening and relaxations of candidate slabs, 3 runs (at most 128 atoms): from 94 s (1 face) to 6.2 min (13 faces) on 16 vCPUs, summing to 11 min.", "r²SCAN relaxation in a fixed cell, 5 runs (cell with vacuum): from 14 s (24 atoms, 16 k-points, 9 steps) to 33 s (48 atoms, 9 k-points, 7 steps) on 16 vCPUs, summing to 2.1 min.", "r²SCAN single point, 5 runs (cell with vacuum): from 9 s (24 atoms, 25 k-points) to 21 s (72 atoms, 9 k-points) on 16 vCPUs (AMD EPYC), summing to 69 s.", "r²SCAN single point, 5 runs: from 8 s (24 atoms, 9 k-points, cell with vacuum) to 20 s (48 atoms, 4 k-points, cell with vacuum) on 4 vCPUs (AMD EPYC), summing to 57 s.", "r²SCAN single point with band energies, 2 runs (cell with vacuum): 28 s (36 atoms, 25 k-points, bands at 38 k-points) and 38 s (72 atoms, 9 k-points, bands at 16 k-points) on 16 vCPUs (AMD EPYC).", "r²SCAN single point with band energies, 2 runs (12 atoms, bands at 1 k-point): 8 s (45 k-points) and 9 s (48 k-points) on 4 vCPUs (AMD EPYC).", "HSE06 single point with band energies (12 atoms, 45 k-points, bands at 8 k-points): 17 s on 16 vCPUs (AMD EPYC).", "HSE06 single point, 2 runs (cell with vacuum): 17 s (24 atoms, 9 k-points) and 38 s (48 atoms, 4 k-points) on 16 vCPUs (AMD EPYC).", "Together these used 4.5 vCPU-hours.", "These runs were for 3 cuts of its faces together."]}}